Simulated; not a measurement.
{"step": "Ni(tmeda)(C2H4)Cl* → Ni(tmeda)Cl* + C2H4*", "abbreviations": {"tmeda": "tetramethylethylenediamine, C6H16N2"}, "face": "NiAl(100)", "about": "Part of a network of reactions for the thermal atomic layer deposition of NiAl on itself. The slab was cut from the crystal at rev-vdW-DF2's lattice (a = 2.881 Å), and is 8.6 Å thick, with its lowest 57% of atoms held and Al outermost. In rev-vdW-DF2 its surface energy is 26% above that of the lowest face that was tried, (110), at chemical potentials midway between those of the film's equilibria with its two neighbouring solids. In rev-vdW-DF2's tests of this slab with Cl, CO and an adatom, a finer k-mesh than the energies' moved an energy of adsorption by up to 0.02 eV (1.4%), a wider cell (where the site was the same) by 0.007 eV (0.4%), and more held layers by 0.03 eV (1.9%), where the percentages are of those energies' mean size.", "method": "Plane-wave PAW DFT in our DFT code. rev-vdW-DF2 made the structures and vibrations, from starts that learned potentials proposed, and r²SCAN+rVV10, optB88-vdW and RPBE are single points on those structures. optB88-vdW is close kin to rev-vdW-DF2, so their agreement shows little, and RPBE has no dispersion, so it binds large fragments too weakly. A star marks what is adsorbed. Each fragment is alone in its cell on a clean face, where a film that grows is crowded and rough. Energies are electronic, with no zero-point energy unless they say so. The slab is Al72Ni54, with its lowest 72 atoms held, in a cell of 1.49 nm² by 30 Å, with a dipole correction. Its k-mesh is 2×2 shifted for structures and 3×3 shifted for energies, which are extrapolated from a Gaussian smearing of 0.2 eV. Each energy had a search for lower electronic states. rev-vdW-DF2's also tested for a magnet, and the other methods have spin only where it found one. Wavenumbers are with the slab held still, so by the reduced mass the stretch of a bond to one of its atoms is too low, by up to about half where that atom is much the lighter. Reactants and products are each at their lowest found, and apart, from runs that aren't among those timed here. Atoms count as bonded within 1.22 times the sum of their covalent radii plus 0.1 Å, and hollows of different stacking aren't told apart.", "search": "The learned potential PET-MAD began 32 scans, and refined the lowest, which it also tried at 24 other places. Another learned potential climbed from 32 copies of the lowest tops. DFT tried 3 of the lowest paths, and a lower one may exist. Moves between sites and conformers are taken to be faster than the step. One calculator jumped between all these structures, which is the likely cause of any warning on its trajectory's energy.", "known_errors": ["Against 15 barriers of small molecules on Ru, Rh, Ir and NiAl, derived from measurements (three are those of functionals that match molecular beams, one of them RPBE), the mean absolute error was 0.41 eV (46% of the mean size) in rev-vdW-DF2, 0.50 (55%) in r²SCAN+rVV10, 0.35 (39%) in optB88-vdW and 0.16 (18%) in RPBE. On average rev-vdW-DF2 put the 7 from the gas 0.56 eV (77%) too low, the 5 splittings on the surface 0.29 eV (31%) too low and the 3 recombinations 0.28 eV (22%) too high. In rev-vdW-DF2, 29 differences between them of over 0.2 eV (0.87 on average) were 58% off, and 86% had the right sign. So rev-vdW-DF2 missed our pass mark (0.2 eV and 25%, with differences under 50% off and 85% right in sign). RPBE met it. Trends between faces are barely tested. No measured case had a halogen, a precursor or a large ligand, or was on Mo or a silicide.", "In all 26 whole reactions that were checked against tabulated enthalpies (of metal halides, carbonyls and RuO₄), all four methods put the way from the gaseous precursor to the film too far uphill, by a mean 1.6 to 1.9 eV a molecule (47% to 57% of the mean size). Their spread doesn't show this error, and how it's shared among the steps is unknown.", "A random 162 steps were searched again on PET-MAD alone, about three times as hard and from another seed. In rev-vdW-DF2 its top was over 0.1 eV lower (about 14% of a typical barrier) in 24, and that much higher in 11. Only 10 of the lower ones were converged saddles that lead to the products, and those were at most 0.5 eV lower.", "As a test of the program alone, VASP made r²SCAN+rVV10 single points on the same structures for 1099 steps of smaller fragments without spin. Its barriers differed from our DFT code's by a mean 0.004 eV (0.6% of their mean size), and by at most 0.03."], "outcome": "The top is a saddle that was converged on DFT's forces, with a negative curvature along its mode. DFT relaxations from its two sides gave the structures before and after it. Those could stop at 0.05 eV/Å, so either may be a shelf and no true minimum. The Ni–C distance is already 2.50 Å in the minimum before this saddle, which is past what counts as a bond. ", "top_above_the_reactants_eV": {"r²SCAN+rVV10": 0.11, "optB88-vdW": 0.06, "RPBE": -0.23}, "reaction_energy_eV": {"rev-vdW-DF2": -1.94, "r²SCAN+rVV10": -1.93, "optB88-vdW": -1.92, "RPBE": -1.9, "range": "0.04 eV, 2% of their mean size (0.02 eV without RPBE)", "signs": "agree"}, "rates": {"about": "By transition-state theory, at kT/h over the highest in free energy of the top and the two sides, with no tunnelling, diffusion or count of equivalent paths. Where two fragments meet, a constant is per site, and is to be multiplied by both coverages. The adsorbate's atoms vibrate harmonically on a rigid slab, with imaginary modes and those under 50 cm⁻¹ raised to that, which understates the entropy of what is loosely bound.", "°C": [200, 300, 400], "forward": "In every method its free energy only falls, so it's at the theory's ceiling of kT/h, about 1e13 per s.", "backward": {"rev-vdW-DF2_zero_point_change_to_the_top_eV": -0.07, "rev-vdW-DF2_prefactor_over_the_top_at_300_°C_per_s": "6.3e+13", "log10_rate_constant_per_s": {"rev-vdW-DF2": [-7.4, -3.8, -1.2], "r²SCAN+rVV10": [-7.4, -3.7, -1.2], "optB88-vdW": [-7.3, -3.6, -1.1], "RPBE": [-7.0, -3.4, -0.9], "range": [0.4, 0.4, 0.3], "range_without_RPBE": [0.1, 0.2, 0.1]}}}, "in_rev-vdW-DF2": {"apart": {"Ni(tmeda)(C2H4)Cl*": "Ni to 2 Al; C to 1 Al; Cl to 2 Al", "Ni(tmeda)Cl*": "Ni to 4 Al and 1 Ni; N to 1 Al; Cl to 1 Al", "C2H4*": "C to 1 Al (×2)"}, "along_the_path": {"before": {"eV_against_the_top_on_the_structures_mesh": 0.0, "parting_Ni1–C2_Å": 2.5, "bonded": "Ni to 4 Al; C to 1 Al (×2); Cl to 1 Al"}, "top": {"eV_against_the_top_on_the_structures_mesh": 0.0, "parting_Ni1–C2_Å": 2.69, "bonded": "Ni to 4 Al; C to 1 Al (×2); Cl to 1 Al"}, "after": {"eV_against_the_top_on_the_structures_mesh": -1.67, "parting_Ni1–C2_Å": 4.37, "bonded": "Ni to 4 Al and 1 Ni; C to 1 Al (×2); Cl to 1 Al"}}, "at_the_top": {"bonds_to_the_slab_Å": {"Ni1–Al(s)": [2.38, 2.4, 2.57, 2.63], "C2–Al(s)": [2.11], "C5–Al(s)": [2.08], "Cl32–Al(s)": [2.25]}, "own_bonds_Å": {"C2–C5": 1.56, "C8–N12": 1.46, "N12–C13": 1.46, "N12–C17": 1.46, "C17–C20": 1.53, "Ni1–N23": 2.23, "C20–N23": 1.5, "N23–C24": 1.48, "N23–C28": 1.49, "Ni1–Cl32": 2.45}, "bader_charge_e": -2.81, "bader_charges_e": {"Ni1": -0.71, "C2": -0.66, "C5": -0.65, "C8": 0.34, "N12": -0.94, "C13": 0.34, "C17": 0.34, "C20": 0.29, "N23": -0.91, "C24": 0.29, "C28": 0.28, "Cl32": -0.79}, "work_function_eV": {"clean": 4.24, "with_it": 3.48}, "largest_move_of_a_slab_atom_Å": 0.26, "wavenumbers_cm-1": "33i 42 51 53 64 83 88 93 113 130 134 142 151 184 195 208 223 240 262 268 271 305 332 341 357 377 383 440 444 446 464 495 524 557 767 793 876 894 938 952 974 1003 1018 1024 1033 1071 1080 1085 1098 1119 1138 1153 1168 1188 1209 1249 1287 1311 1349 1356 1367 1372 1385 1394 1406 1416 1420 1428 1431 1432 1436 1442 1443 1450 1453 1456 2773 2803 2817 2849 2873 2876 2882 2890 2893 2941 2959 2968 2971 2976 2987 3015 3021 3024 3034 3046", "structure_Å": "Ni1 0.00 0.00 1.48; C2 -1.07 2.42 1.94; H3 -0.73 3.44 2.22; H4 -0.64 1.82 2.77; C5 -2.64 2.35 1.96; H6 -3.05 3.22 2.51; H7 -2.97 1.47 2.53; C8 -0.20 3.33 5.11; H9 -1.18 3.40 4.60; H10 -0.36 3.46 6.20; H11 0.43 4.15 4.75; N12 0.43 2.05 4.79; C13 1.74 1.98 5.42; H14 2.27 1.06 5.14; H15 1.68 2.03 6.53; H16 2.36 2.83 5.07; C17 -0.44 0.95 5.18; H18 -1.45 1.18 4.81; H19 -0.53 0.89 6.29; C20 0.00 -0.43 4.69; H21 1.09 -0.47 4.60; H22 -0.28 -1.17 5.47; N23 -0.56 -0.96 3.40; C24 -2.03 -1.11 3.53; H25 -2.28 -1.73 4.42; H26 -2.51 -0.13 3.63; H27 -2.42 -1.60 2.63; C28 0.00 -2.33 3.29; H29 -0.46 -2.86 2.44; H30 -0.20 -2.91 4.21; H31 1.09 -2.28 3.13; Cl32 2.28 0.26 2.34; Al(s) 0.00 2.20 0.14; Al(s) 2.23 0.16 0.09; Al(s) -1.83 0.04 -0.05; Al(s) 0.17 -1.87 -0.03; Al(s) -3.65 2.23 0.15"}}, "notes": ["Whatever has over nine atoms other than H is in a wider cell than the rest. Each energy is taken against its own cell's clean slab.", "Past the top further bonds part, to give Ni(tmeda)* + C2H4* + Cl*, so the path doesn't end at the equation's products, and any backward rate follows only from detailed balance.", "In RPBE the top lies below the reactants or the products, so the barrier is only the rise to the higher of those."], "run_times": ["a search for a fragment's poses with the learned potential PET-MAD (158 atoms): 2,065 s on 16 vCPUs (AMD EPYC).", "a search for a step's saddles with the learned potential PET-MAD (158 atoms): 2,500 s on 16 vCPUs (Intel Xeon).", "rev-vdW-DF2 search for a saddle and its ends in our DFT code, with the learned potential PET-MAD choosing the steps, 6 runs (158 atoms): 551 to 3,157 s each on 16 vCPUs (AMD EPYC, Intel Xeon).", "rev-vdW-DF2 relaxation of a slab in our DFT code (126 atoms): 69 s on 16 vCPUs (Intel Xeon).", "rev-vdW-DF2 single point on a slab in our DFT code, with a search for lower electronic states, 3 runs (126 to 158 atoms): 56 to 1,028 s each on 16 vCPUs (AMD EPYC, Intel Xeon).", "r²SCAN+rVV10 single point on a slab in our DFT code, with a search for lower electronic states, 2 runs (126 to 158 atoms): 351 to 919 s each on 16 vCPUs (AMD EPYC, Intel Xeon).", "optB88-vdW single point on a slab in our DFT code, with a search for lower electronic states, 2 runs (126 to 158 atoms): 89 to 435 s each on 16 vCPUs (AMD EPYC, Intel Xeon).", "RPBE single point on a slab in our DFT code, with a search for lower electronic states, 2 runs (126 to 158 atoms): 76 to 149 s each on 16 vCPUs (AMD EPYC, Intel Xeon).", "searches for saddles and their ends with a learned potential, and not DFT (158 atoms): 31 s on one shared H100.", "rev-vdW-DF2 force constants of an adsorbate by finite differences in our DFT code, 6 runs (158 atoms): 938 to 2,267 s each on 16 vCPUs (AMD EPYC, Intel Xeon)."]}